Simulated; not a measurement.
{"formula": "InCrVF6", "space_group": "P312", "property": "electronic permittivity and Born charges", "method": {"name": "HSE06 perturbation theory, with the ions held, on the structure from r²SCAN+U (U = 1 eV on Cr and 1 eV on V), in its magnetic order", "program": "dft", "known_error": "In our tests of HSE06 on 15 magnetic insulators, beside four in which it gave no value or didn't finish, the electronic permittivity was typically 6% from the measured one, and no crystal's mean error was much over 10%, except in two compounds of Eu, whose values were 20 and 51% too high."}, "notes": ["The indices and the reflectance, at normal incidence, hold well below the gap and above the vibrations, and the polarisability is by Clausius and Mossotti's relation. A single permittivity is a mean over directions, and the single index and the reflectance follow from the mean electronic permittivity. The principal indices are listed lowest first, and the birefringence is their spread.", "Tensors have x along a and y in the plane of a and b, and a Born tensor is that of the atom at its site's listed position, with a row for each direction of the field.", "The structure's stability wasn't tested in HSE06.", "The remaining notes are on the crystal's structure and ground state.", "In our tests on five chlorides and bromides, the gap in r²SCAN with a U was up to 1.5 eV too narrow. We have tested no fluoride, whose gap may be several eV too narrow.", "r²SCAN+U can choose the wrong magnetic order, or give one to a crystal that really has none."], "caution": "Some of these results are doubtful; see the notes after them.", "values": {"electronic_permittivity": 2.62, "refractive_index": 1.62, "principal_refractive_indices": [1.602, 1.627, 1.627], "birefringence": 0.026, "reflectance_below_the_gap": 0.056, "electronic_polarisability_Å3_per_formula_unit": 12.3, "electronic_permittivity_tensor": [[2.65, 0, 0], [0, 2.65, 0], [0, 0, 2.57]], "born_charges_e": [{"site": "In", "mean": 1.76, "tensor": [[1.43, 0, 0], [0, 1.43, 0], [0, 0, 2.41]]}, {"site": "Cr", "mean": 3.17, "tensor": [[3.39, 0, 0], [0, 3.39, 0], [0, 0, 2.73]]}, {"site": "V", "mean": 2.07, "tensor": [[2.33, 0, 0], [0, 2.33, 0], [0, 0, 1.56]]}, {"site": "F", "mean": -1.17, "tensor": [[-1.17, -0.24, 0.11], [-0.25, -1.21, -0.57], [0.11, -0.56, -1.12]]}]}, "structure": {"cell": {"a": 5.359, "c": 5.927}, "sites": [["In", "1a", 0, 0, 0], ["Cr", "1d", "1/3", "2/3", 0.5], ["V", "1f", "2/3", "1/3", 0.5], ["F", "6l", 0.0229, 0.3783, 0.3214]], "relaxed_in": "r²SCAN+U (U = 1 eV on Cr and 1 eV on V)", "starting_structure": "a calculated one from the Alexandria database"}, "ground_state": {"method": "r²SCAN+U", "program": "dft", "energy_above_hull_meV_per_atom": 43, "magnetic_order": "ferromagnetic", "kind_of_order_is_decided_in_this_method": false}, "notes_on_the_results": {"notes": ["Where the gap without exact exchange is narrow or closed, as it is here, HSE06's electronic permittivity can be far off.", "The remaining notes are on the crystal's structure and ground state.", "The magnetic order is undecided, since the lowest states are too close to rank with confidence.", "The gap depends on the order: in r²SCAN+U and on the same k-points, another state, with opposed spins and no net moment, has a gap that is 0.16 eV wider."]}, "run_times": {"this_property": ["HSE06 single point (9 atoms, 4×4×4 k-mesh, spin-polarised): 34 s on 16 vCPUs (Intel Xeon).", "HSE06 DFPT permittivity and Born charges with their ground state (9 atoms, 4×4×4 k-mesh, further k-points of its own for the field's response, spin-polarised): 3.4 min on 32 vCPUs (Intel Xeon).", "Together these used 1.9 vCPU-hours."]}}